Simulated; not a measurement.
{"formula": "Cu6ZnFe2Sn3S12", "space_group": "I-4", "property": "relaxed structure and formation energy", "method": {"name": "r²SCAN", "program": "dft", "known_error": "On compounds other than oxides and halides in our tests, it missed measured formation enthalpies by 0.06 eV per atom and volumes by 1.6% on average. Its competing phases and elements may have used any of our builds. Put on one zero, their energies agreed within 0.13 meV per atom in nine of ten, but about one magnetic run in fifty ended in another state."}, "notes": ["A learned potential took the relaxation's first steps, and DFT finished it. No distortion of lower symmetry was looked for, except any that an order of spins or orbitals brings, so the crystal may be unstable against one.", "The values with spin–orbit coupling rest on a further run, with no atom moved and the spins started along c. All the others leave it out.", "The hull is built from a list of measured and predicted phases of these elements, in the same method. Most of those were relaxed by a learned potential and then loosely by DFT, which in a few left the potential's cell as it was.", "In our tests the cohesive energies of 22 transition metals missed by 0.4 eV per atom on average, and a compound carries its elements' errors in proportion.", "A label such as Cu1 counts that element's sites, in the structure's order.", "r²SCAN can choose the wrong magnetic order, or give one to a crystal that really has none."], "caution": "Some of these results are doubtful; see the notes after them.", "structure": {"cell": {"a": 5.389, "c": 32.693}, "sites": [["Cu", "2a", 0, 0, 0], ["Cu", "2c", 0, 0.5, 0.25], ["Cu", "4e", 0, 0, 0.3335], ["Cu", "4f", 0, 0.5, 0.5833], ["Zn", "2b", 0, 0, 0.5], ["Fe", "4e", 0, 0, 0.1667], ["Sn", "2d", 0, 0.5, 0.75], ["Sn", "4f", 0, 0.5, 0.0833], ["S", "8g", 0.2346, 0.2586, 0.9598], ["S", "8g", 0.2389, 0.7366, 0.2067], ["S", "8g", 0.2388, 0.7379, 0.8734]], "relaxed_in": "r²SCAN", "before_relaxation": {"source": "a calculated one from the Materials Project", "space_group": "I-4", "cell": {"a": 5.422, "c": 32.721}, "sites": [["Cu", "2a", 0, 0, 0], ["Cu", "2c", 0, 0.5, 0.25], ["Cu", "4e", 0, 0, 0.3333], ["Cu", "4f", 0, 0.5, 0.5834], ["Zn", "2b", 0, 0, 0.5], ["Fe", "4e", 0, 0, 0.1667], ["Sn", "2d", 0, 0.5, 0.75], ["Sn", "4f", 0, 0.5, 0.0835], ["S", "8g", 0.2323, 0.2598, 0.9599], ["S", "8g", 0.234, 0.7372, 0.2058], ["S", "8g", 0.2349, 0.7388, 0.8726]]}}, "values": {"formation_energy_eV_per_atom": -0.506, "energy_above_hull_meV_per_atom": 17, "cohesive_energy_eV_per_atom": 3.81, "band_gap_eV": 0.4, "density_g_per_cm3": 4.54, "volume_Å3_per_atom": 19.78, "magnetic_order": "antiferromagnetic", "kind_of_order_is_decided_in_this_method": true, "net_moment_μB_per_formula_unit": 0.0, "formation_energy_with_spin_orbit_eV_per_atom": -0.504, "band_gap_with_spin_orbit_eV": 0.4, "dimensions_of_bonding": 3, "is_polar": false, "nearest_neighbours_Å": {"Cu–S": 2.3, "Fe–S": 2.32, "Zn–S": 2.34, "Sn–S": 2.44}, "neighbours": {"Cu1, Cu2, Cu3 and Cu4": "4 S at 2.30 to 2.31 Å [CuS₄ tetrahedron, angles 104 to 113°]", "Zn": "4 S at 2.34 Å [ZnS₄ tetrahedron]", "Fe": "4 S at 2.32 Å [FeS₄ tetrahedron]", "Sn1 and Sn2": "4 S at 2.44 to 2.45 Å [SnS₄ tetrahedron]", "S1": "2 Cu at 2.30 Å, 1 Zn at 2.34 Å and 1 Sn at 2.44 Å", "S2 and S3": "2 Cu at 2.30 to 2.31 Å, 1 Fe at 2.32 Å and 1 Sn at 2.45 Å"}, "shortest_distances_of_other_pairs_Å": {"Cu–Zn": 3.81, "Cu–Fe": 3.81, "Cu–Sn": 3.81, "Cu–Cu": 3.83, "Fe–Sn": 3.83, "Zn–Sn": 3.83}, "lowest_mixture_of_other_formulas": [{"formula": "Cu3SnS4", "space_group": "I-42m", "share_of_atoms": 0.444, "formation_energy_eV_per_atom": -0.435, "structure_is_from": "Alexandria"}, {"formula": "CuFeS2", "space_group": "I-42d", "share_of_atoms": 0.333, "formation_energy_eV_per_atom": -0.539, "structure_is_from": "the Materials Project"}, {"formula": "SnS", "space_group": "Pnma", "share_of_atoms": 0.139, "formation_energy_eV_per_atom": -0.488, "structure_is_from": "the Materials Project"}, {"formula": "ZnS", "space_group": "F-43m", "share_of_atoms": 0.083, "formation_energy_eV_per_atom": -0.982, "structure_is_from": "the Materials Project"}], "energy_above_that_mixture_meV_per_atom": 17}, "notes_on_the_results": {"notes": ["Through its 4 S, Cu1 shares corners with 4 Cu (Cu–S–Cu 113°), 4 Zn and 4 Sn. Through their 4 S, Cu2 and Cu3 each share corners with 4 Cu (Cu–S–Cu 112 to 113°), 4 Fe and 4 Sn. Through its 4 S, Cu4 shares corners with 4 Cu (Cu–S–Cu 112 to 113°), 2 Zn, 2 Fe and 4 Sn. Through its 4 S, Zn shares corners with 8 Cu and 4 Sn. Through its 4 S, Fe shares corners with 8 Cu and 4 Sn. Through its 4 S, Sn1 shares corners with 8 Cu and 4 Fe. Through its 4 S, Sn2 shares corners with 8 Cu, 2 Zn and 2 Fe.", "The formation energy is relative to fcc Cu, hcp Zn, ferromagnetic bcc Fe, grey Sn and orthorhombic S₈.", "No other structure of this formula was found to lie lower.", "Whether the band gap is direct is left open, since the calculated cell, of 96 atoms, is nearly 12 copies of a smaller one, whose bands it folds together.", "Without a U, the gap in r²SCAN of a compound with moments on an open d shell can be several times too narrow."]}, "run_times": {"relaxation_and_ground_state": ["The learned potential PET-OMat, first guess at the structure, which DFT may not use (24 atoms): 9 s on 4 vCPUs (Intel Xeon).", "r²SCAN single point, 2 runs (24 atoms): 38 s (25 k-points, spin-polarised) and 40 s (49 k-points, light settings) on 4 vCPUs (AMD EPYC).", "r²SCAN single point, 13 runs (spin-polarised): from 15 s (24 atoms, 49 k-points, light settings) to 10 min (96 atoms, 50 k-points) on 16 vCPUs, summing to 22 min.", "r²SCAN relaxation (24 atoms, 100 k-points, spin-polarised, 5 steps): 53 s on 16 vCPUs (AMD EPYC).", "r²SCAN single point with band energies, 3 runs (96 atoms, spin-polarised): from 3.1 min (8 k-points, bands at 13 k-points) to 23 min (50 k-points, bands at 83 k-points) on 16 vCPUs (AMD EPYC), summing to 40 min.", "r²SCAN+SOC single point with band energies (96 atoms, 8 k-points, bands at 13 k-points): 16 min on 16 vCPUs (AMD EPYC).", "Together these used 21 vCPU-hours."]}}